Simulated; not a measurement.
{"formula": "CuPN2", "space_group": "I-42d", "property": "core-level shift in X-ray photoemission", "of": {"line": "N 1s", "reference": "TiN, in space group 225"}, "method": {"name": "r²SCAN without spin–orbit coupling, with a core electron taken out of one atom in a supercell of 64 atoms, and the valence electrons relaxed (ΔSCF). Our own script subtracts the reference crystal's result", "program": "VASP 6.6.1, with our DFT code and pydefect 0.10.1 for a charged supercell's images", "known_error": "In our tests on 31 lines of mostly covalent crystals with a gap and no oxygen or halogen, it missed the measured shifts by 0.3 eV on average, usually too high, and by about 0.9 in diamond, AlN and ZnS, while in ionic oxides most shifts were about 1 eV too high."}, "notes": ["The hole leaves the supercell charged. The screening part includes a correction of +0.40 eV for its periodic images, with the electrons' permittivity of 6.0 to 6.1 that our DFT code gives in r²SCAN.", "Counted from the valence band's top, as the known error's measurements of such crystals are too, a shift tells as much of that top as of the atom's charge. Counted from the Fermi level, as most spectra are, the line would lie higher by up to that top's real distance from the conduction band. The top is r²SCAN's, whose error differs between kinds of state, so a small shift between two crystals with unlike tops may be the functional's.", "A positive shift is a higher binding energy than the reference's. The initial-state part is from the level's depth in the ground state, and the screening part is positive where the hole is screened less well than in the reference. Satellites, vibrations and surfaces are left out.", "The level's depth is from the crystal's own cell, and the screening part from two runs of the supercell with the same settings, with the hole and without. There the hole's atom is a species of its own, and the others may have softer PAW files.", "The reference was calculated at its measured structure.", "The remaining notes are on the crystal's structure and ground state.", "The gap in r²SCAN is typically 20 to 30% too narrow, by our tests."], "structure": {"cell": {"a": 4.461, "c": 7.692}, "sites": [["Cu", "4a", 0, 0, 0], ["P", "4b", 0, 0, 0.5], ["N", "8d", 0.3341, 0.25, 0.125]], "relaxed_in": "r²SCAN", "starting_structure": "a calculated one from the Materials Project"}, "values": {"binding_energy_from_the_valence_band_top_eV": 398.27, "binding_energy_shift_eV": 1.1, "initial_state_part_eV": -0.2, "screening_part_eV": 1.3, "counted_from": "the valence band's top", "reference_counted_from": "the Fermi level"}, "ground_state": {"method": "r²SCAN", "program": "our DFT code", "energy_above_hull_meV_per_atom": 16, "magnetic_order": "none"}, "run_times": {"this_property": ["Our DFT code, r²SCAN DFPT permittivity and Born charges with their ground state (8 atoms, 245 k-points, 480-point k-mesh for the field's response in a reduced basis): 8.4 min on 4 vCPUs (AMD EPYC).", "pydefect, image-charge correction: 2 s on 4 vCPUs (AMD EPYC).", "Its runs, timed or not, include those on its reference."]}}